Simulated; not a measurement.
{"what": "The passage of one Pb atom through monolayer 1H-WS₂ with a vacancy of one W and all its six S neighbours.", "series": ["Metals through monolayer 1H-WS₂ with a vacancy of one W and all its six S neighbours (the metal changes)", "Pb through openings in monolayer 1H-WS₂ (the opening changes)"], "method": "Plane-wave PAW DFT in our DFT code, with a smooth cutoff about 330 eV, Gaussian smearing of 0.01 eV, a dipole correction and a search for lower electronic states at each minimum and top. Structures, and every value that names no other method, are from r²SCAN+rVV10 on Γ alone, at its own lattice constant. The values of HSE06+rVV10, rev-vdW-DF2, RPBE are single points at those structures, and not their own minima or saddles. HSE06's rVV10 has our DFT code's own fitted damping. RPBE has no dispersion. Each value under energies includes the change that r²SCAN+rVV10 gave on a Γ-centred 3×3 k-mesh. The periodic cell is neutral, with one guest, and the sheet free-standing, with no substrate, metal film or field. Energies are static, with no zero-point or thermal terms, and with collinear spin and no spin–orbit coupling.", "search": "The learned potential PET-MAD-S 1.6 proposed the structures: it dropped the atom on up to ten spots of each face (or of one, where they're alike) and put it at 16 random places in the sheet, all within 3.8 Å of the defect's middle. The minima and tops given here were then relaxed in r²SCAN+rVV10, with every atom free and the cell fixed, the tops by a climbing elastic band. The atom was also dropped into the widest channel in r²SCAN+rVV10 itself. The path is the lowest over all those hops, which may be joined through copies by symmetry. Hops that looked far lower than the highest weren't climbed. No path was tried on which the atom stays behind in place of one of the sheet's, so a lower route may exist.", "lab_check": "The barriers are unchecked, as we found no measured one for a metal's passage through a known opening. Against related measurements, mostly on supported sheets or bulk crystals, r²SCAN+rVV10 missed two of our marks. Taking a top under the free atom's energy plus 0.3 eV as passable, it gave 4 of 5 reported outcomes (3 of them inferred with DFT's help), but not the only one that was blocked, Au at bilayer silica. For K on graphene it gave a binding 46% (0.46 eV) stronger, and a height just over 7% lower, than those on graphite, against marks of 25% and 7%. It met our marks on 6 bond lengths in graphene's holes (1.2% off on average; 4 are EXAFS fits of N-doped carbon powders) and on adatoms' sites and magnetism (5 of 6 right, but not Co's site).", "known_errors": "The search can miss a lower path or minimum. A second one, with other random starts and twice the effort, moved 5 of 58 random cases' barriers by over 0.1 eV: one down by 0.4 eV (53%), and four up by 8 to 14%. Another learned potential led DFT to a barrier over 0.1 eV lower in 2 of 27 (by 4 to 5%), and to such a deeper minimum in 1 of 28 (by 7% of its binding). Cells about twice as large moved 10 barriers by 0.05 eV on average (1.5% of their mean, but 45% of the smallest), and their binding energies by up to 7%, though the cases that depend most on the k-mesh weren't among them. In 4 cases VASP, on the same structures, differed by up to 0.02 eV in the barrier (at most 8%) and up to 0.13 eV in the binding energy (29% of that one).", "definitions": "A minimum counts if the guest has pulled none of the sheet's atoms from its place and lies within 4.6 Å of the defect's axis, or else only where no other was found. A landing is the lowest such one that an atom dropped from that side relaxed into, which can lie within the sheet, or at which the proposed paths stopped at over 2.1 Å from the middle on that side, if the way from there has the same top. A barrier is the path's top over that landing, so it leaves out the energy to get away again afterwards. The binding energy is the free atom's and the empty sheet's, less that of the deepest minimum that counts, which needn't lie on the path. A height is over the sheet's middle plane, as that lies about the atom. The solid metal is fcc Pb.", "empty_sheet": {"cell": "W26S48", "unstrained_lattice_constant_A": 3.17, "faces_are_alike": true, "widest_straight_channel_radius_to_the_nuclei_A": 3.11, "cell_moment_muB": {"r²SCAN+rVV10": 4.0, "HSE06+rVV10": 4.0, "rev-vdW-DF2": 2.0, "RPBE": 4.0}, "highest_filled_and_lowest_empty_level_from_the_upper_vacuum_eV": {"r²SCAN+rVV10": [-5.6, -5.21], "HSE06+rVV10": [-5.9, -5.0]}, "about": "This is the lowest form that was found from starts near the plain cut. One whose atoms have hopped to other sites could be lower.", "largest_move_as_the_opening_relaxed_A": 0.34}, "free_atom_moment_muB": {"r²SCAN+rVV10": 2.0, "HSE06+rVV10": 2.0, "rev-vdW-DF2": 2.0, "RPBE": 2.0}, "outcome": "From above the atom relaxes as far as it does from below, so no barrier was found on the way in. What holds it back is the depth of its minimum. In r²SCAN+rVV10 the opening holds the atom 6.1 eV more tightly than the perfect sheet does, so getting away costs more than passing.", "energies": {"barrier_from_above_eV": {"r²SCAN+rVV10": 0.0}, "binding_energy_eV": {"r²SCAN+rVV10": 7.05, "HSE06+rVV10": 7.39, "rev-vdW-DF2": 6.98, "RPBE": 6.1}, "deepest_minimum_over_the_solid_metal_eV": {"r²SCAN+rVV10": -3.95}, "deepest_minimum_over_an_adatom_on_the_perfect_sheet_eV": {"r²SCAN+rVV10": -6.1, "HSE06+rVV10": -6.45, "rev-vdW-DF2": -5.99, "RPBE": -5.66}}, "agreement": {"binding_energy": "The 4 functionals span 1.29 eV (18% of r²SCAN+rVV10's value), and agree on the sign."}, "landing_from_above": {"height_A": -0.0, "nearest_neighbours_A": {"W": [3.03, 3.03, 3.03, 3.03, 3.03, 3.03]}, "guest_hirshfeld_moment_muB": 0.01, "guest_bader_charge_e": -0.2, "largest_move_of_a_sheet_atom_A": 0.16, "cell_moment_muB": {"r²SCAN+rVV10": 2.0, "HSE06+rVV10": 2.0, "rev-vdW-DF2": 2.0, "RPBE": 2.0}, "highest_filled_and_lowest_empty_level_from_the_upper_vacuum_eV": {"r²SCAN+rVV10": [-5.78, -5.24], "HSE06+rVV10": [-6.06, -5.14]}}, "structures": {"about": "Cartesian positions in Å, from r²SCAN+rVV10, of the guest and of 24 of the sheet's atoms about its way.", "cell": [[14.265, 8.236, 0.0], [-14.265, 8.236, 0.0], [0.0, 0.0, 17.0]], "empty": ["W 3.11 -0.20 0.00", "S 4.69 -0.93 1.57", "S 4.69 -0.93 -1.57", "S -2.88 1.66 1.50", "S -2.88 1.66 -1.50", "W -1.35 2.82 0.00", "S -1.54 4.54 1.58", "S -1.54 4.54 -1.58", "W 1.37 2.82 0.00", "S 2.90 1.68 1.51", "S 2.90 1.68 -1.51", "S 1.55 4.55 1.58", "S 1.55 4.55 -1.58", "W -1.76 -2.60 0.00", "S -0.01 -3.35 1.51", "S -0.01 -3.35 -1.51", "W 1.73 -2.59 0.00", "S 3.15 -3.60 1.57", "S 3.15 -3.60 -1.57", "S -3.16 -3.61 1.58", "S -3.16 -3.61 -1.58", "S -4.70 -0.94 1.58", "S -4.70 -0.94 -1.58", "W -3.11 -0.24 0.00"], "landing_from_above": ["Pb 0.00 0.00 0.00", "W 3.03 -0.11 0.00", "S 4.64 -0.89 1.56", "S 4.64 -0.90 -1.56", "S -3.00 1.73 1.55", "S -3.00 1.73 -1.55", "W -1.42 2.67 0.00", "S -1.55 4.47 1.56", "S -1.55 4.47 -1.56", "W 1.42 2.67 0.00", "S 3.00 1.73 1.55", "S 3.00 1.73 -1.55", "S 1.55 4.47 1.56", "S 1.55 4.47 -1.56", "W -1.61 -2.57 0.00", "S 0.00 -3.46 1.55", "S 0.00 -3.46 -1.55", "W 1.61 -2.57 0.00", "S 3.10 -3.57 1.56", "S 3.10 -3.57 -1.56", "S -3.10 -3.57 1.56", "S -3.10 -3.57 -1.56", "S -4.64 -0.89 1.56", "S -4.64 -0.90 -1.56", "W -3.03 -0.11 0.00"]}, "run_times": ["relaxation with r²SCAN+rVV10 in our DFT code (3 atoms): 5 s on 8 vCPUs (AMD EPYC).", "starting structures, relaxed by the learned potential PET-MAD-S 1.6 (74 atoms): 61 s on 4 vCPUs (AMD EPYC).", "r²SCAN+rVV10 relaxations in our DFT code, with searches for lower electronic states, 22 runs (74 to 75 atoms): 188 to 836 s each on 16 vCPUs (AMD EPYC, Intel Xeon).", "a search for resting places and paths, by the learned potential PET-MAD-S 1.6 (75 atoms): 211 s on 8 vCPUs (AMD EPYC).", "single points in our DFT code, with searches for lower electronic states, by r²SCAN+rVV10, rev-vdW-DF2, RPBE, 3 runs (1 to 75 atoms): 110 to 838 s each on 16 vCPUs (AMD EPYC, Intel Xeon 6975P-C).", "HSE06+rVV10 single point in our DFT code, started from r²SCAN+rVV10's, with searches for lower electronic states (75 atoms): 51 s on one H100.", "HSE06+rVV10 single point in our DFT code, started from r²SCAN+rVV10's, with searches for lower electronic states, 2 runs (1 to 74 atoms): 18 to 67 s each on one H200.", "r²SCAN+rVV10 relaxation of the solid metal in our DFT code (1 atoms): 10 s on 8 vCPUs (AMD EPYC)."]}